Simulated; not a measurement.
{"formula": "CoGa2O4", "space_group": "Imma", "property": "relaxed structure and ground state", "method": {"name": "vdW-DF-cx", "program": "VASP 6.6.1", "in_general": "The crystal is relaxed with density functional theory in VASP, a plane-wave PAW code, using vdW-DF-cx, a nonlocal van der Waals functional, with spin. DFT starts from a learned potential's guess (PET-MAD or PET-OMat) where that lies near the starting structure, and from the starting structure too where the guess goes far. A few collinear magnetic orders are tried wherever a moment survives, and the relaxation keeps the starting symmetry unless such an order lowers it. All this is at 0 K, for perfectly ordered crystals, without zero-point energy, spin–orbit coupling or a Hubbard U. VASP gives the energies, forces and stresses, and our own optimiser moves the atoms and the cell, with the stress corrected for the finite cutoff.", "caveats": ["This functional's exchange is a GGA's, which makes a magnetic insulator's gap far too narrow, or closes it. In our test rev-vdW-DF2 gave NiCl₂ 1.0 eV, where HSE06 gave 4.2.", "The ground state's runs didn't search the filling of the open d or f shell, so a state of lower energy, perhaps with a gap, may have been missed.", "The real crystal is a cubic spinel with somewhat over half its Co on octahedral sites, mixed with Ga, and the rest on tetrahedral ones. This is an ordered model with all of it on octahedral sites, in Imma, whose a and b axes lie at 45° to the cube's."]}, "notes": ["This functional's exchange is a GGA's, which makes a magnetic insulator's gap far too narrow, or closes it. In our test rev-vdW-DF2 gave NiCl₂ 1.0 eV, where HSE06 gave 4.2."], "structure": {"cell": {"a": 5.702, "b": 5.963, "c": 8.435}, "sites": [["Co", "4c", 0.25, 0.25, 0.25], ["Ga", "4a", 0, 0, 0], ["Ga", "4e", 0, 0.25, 0.635], ["O", "8h", 0, 0.0055, 0.2352], ["O", "8i", 0.2365, 0.25, 1.0013]], "relaxed_in": "vdW-DF-cx", "starting_structure": "a calculated one from the Alexandria database", "before_relaxation": {"space_group": "Imma", "cell": {"a": 5.86, "b": 6.003, "c": 8.452}, "sites": [["Co", "4c", 0.25, 0.25, 0.25], ["Ga", "4a", 0, 0, 0], ["Ga", "4e", 0, 0.25, 0.6348], ["O", "8h", 0, 0.0065, 0.2361], ["O", "8i", 0.2352, 0.25, 0.9984]]}}, "values": {"volume_Å3_per_atom": 10.24, "density_g_per_cm3": 6.08, "formation_energy_eV_per_atom": -1.589, "band_gap_eV": 0.0, "magnetic_order": "antiferromagnetic", "net_spin_moment_μB_per_formula_unit": 0.0, "largest_atomic_spin_moment_μB": 2.44}, "notes_on_the_results": {"notes": ["Relaxed CoGa₂O₄: space group Imma, 14 atoms in the primitive cell, 10.24 Å³ per atom, 6.08 g/cm³", "Neighbours: Co has 6 O (4 at 2.04 and 2 at 2.10 Å) [CoO₆ octahedron, angles 85 to 95°]. Ga1 has 6 O (2 at 1.98 and 4 at 2.01 Å) [GaO₆ octahedron, angles 84 to 96°]. Ga2 has 4 O (2 at 1.88 and 2 at 1.89 Å) [GaO₄ tetrahedron]. O1 has 2 Ga at 1.88 and 1.98 Å and 2 Co at 2.04 Å. O2 has 3 Ga (1 at 1.89 and 2 at 2.01 Å) and 1 Co at 2.10 Å. The shortest Co–Co distance is 2.85 Å, Co–Ga 2.95 Å and Ga–Ga 2.98 Å.", "Formation energy: −1.589 eV per atom, from ferromagnetic hcp Co (space group P6_3/mmc), α-Ga (space group Cmce) and O₂ molecules.", "Magnetism: antiferromagnetic, with no net moment. Spins are parallel out to 2.85 Å, and opposed in half of the Co–Co pairs at 5.16 Å and in none at 5.70 Å. The spins form alternating (011) layers, 4.9 Å apart. The moments within atomic spheres, whose radii are about 0.4 of each atom's shortest bond and so grow with it, are Co ±2.44, O1 ±0.12, O2 ±0.04 μB.", "This is the lowest state found from nine collinear starts. On the structure relaxed from parallel spins, rougher runs with fewer k-points give the states these energies in meV per Co, by the share of Co–Co pairs that are opposed: this order (none at 2.85 Å, half at 5.16 Å and all at 5.97 Å), −14.8; none at 2.85 Å, all at 5.16 Å and none at 5.97 Å, −13.2; parallel, 0; half at 2.85 Å, half at 5.16 Å and all at 5.97 Å, +30; all at 2.85 Å, none at 5.16 Å and none at 5.97 Å, +53. With each relaxed and with the full k-points, this state lies 14.8 meV per Co below parallel spins. The list leaves out further states, from +36 up.", "Band gap (vdW-DF-cx): none, or under 0.05 eV, as the valence and conduction bands touch or nearly do. The density of states at the Fermi level, averaged over about 0.1 eV, is 0.52 per eV per atom."]}, "run_times": {"this_calculation": ["The learned potential PET-OMat, first guess at the structure, which DFT may not use (14 atoms): 7 s on 4 vCPUs (AMD EPYC).", "VASP, vdW-DF-cx single point, 7 runs (14 atoms): from 69 s (5×5×5 k-mesh, light settings) to 6.4 min (7×7×7 k-mesh, spin-polarised) on 16 vCPUs, summing to 20 min.", "VASP, vdW-DF-cx single point, 9 runs (28 atoms, spin-polarised): from 4.1 min (64 k-points, light settings) to 17 min (192 k-points) on 32 vCPUs, summing to 64 min.", "The learned potential PET-OMat, finite-difference Hessian to precondition DFT's relaxation, 5 runs: from 10 s (14 atoms) to 15 s (28 atoms) on 4 vCPUs (AMD EPYC), summing to 57 s.", "VASP, vdW-DF-cx relaxation, 3 runs (14 atoms): from 6.9 min (7×7×7 k-mesh, 3 steps) to 13 min (5×5×5 k-mesh, spin-polarised, 4 steps) on 16 vCPUs, summing to 27 min.", "VASP, vdW-DF-cx relaxation, 2 runs (28 atoms, spin-polarised): 34 min (72 k-points, 5 steps) and 46 min (192 k-points, 3 steps) on 32 vCPUs (AMD EPYC).", "VASP, vdW-DF-cx single point with band energies (28 atoms, 192 k-points, bands at 149 k-points, spin-polarised): 39 min on 32 vCPUs (Intel Xeon).", "Together these used 110 vCPU-hours."]}}